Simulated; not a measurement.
{"formula": "Li5FeO4", "space_group": "Pbca", "property": "band gap", "method": {"name": "HSE06, without phonons or spin–orbit coupling", "program": "dft", "known_error": "In our tests on 44 magnetic insulators of 3d metals, HSE06 missed the measured gap, mostly an edge of absorption, by 0.7 eV on average, and was usually too wide."}, "notes": ["Excitations within a partly filled d shell can absorb light far below this gap.", "The remaining notes are on the crystal's structure and ground state.", "r²SCAN+U can choose the wrong magnetic order, or give one to a crystal that really has none."], "structure": {"cell": {"a": 9.114, "b": 9.153, "c": 9.146}, "sites": [["Li", "8c", 0.1034, 0.1559, 0.1176], ["Li", "8c", 0.1079, 0.647, 0.872], ["Li", "8c", 0.1239, 0.1205, 0.8537], ["Li", "8c", 0.1424, 0.6075, 0.6104], ["Li", "8c", 0.1621, 0.1187, 0.3899], ["Fe", "8c", 0.1184, 0.6151, 0.146], ["O", "8c", 0.0009, 0.743, 0.0318], ["O", "8c", 0.0178, 0.0034, 0.2484], ["O", "8c", 0.242, 0.7463, 0.2477], ["O", "8c", 0.2466, 0.5335, 0.0047]], "relaxed_in": "r²SCAN+U (U = 2.5 eV on Fe)", "starting_structure": "a measured one from the Crystallography Open Database"}, "values": {"band_gap_eV": 4.54, "gap_type": "direct", "valence_top_at": "Γ", "conduction_bottom_at": "Γ", "least_direct_gap_eV": 4.54, "sizes_of_the_largest_moments_within_atomic_spheres_μB": {"Fe": 3.75, "O": 0.2}}, "ground_state": {"method": "r²SCAN+U", "program": "dft", "energy_above_hull_meV_per_atom": 0, "band_gap_eV": 3.39, "magnetic_order": "antiferromagnetic"}, "run_times": {"this_property": ["HSE06 single point with band energies (80 atoms, 8 k-points, bands at 5 k-points, spin-polarised): 1.9 min on 32 vCPUs (AMD EPYC)."]}}